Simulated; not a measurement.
{"material": "amorphous BeHfO₃ on InGaAs₂", "family": "amorphous insulators on silicon, germanium and other cubic channels", "design": {"channel": "InGaAs2", "host": "Hf", "guest": "Be", "share": 0.5, "nitrogen": 0}, "what": "one periodic stack of amorphous BeHfO₃ and InGaAs₂(001), with two interfaces", "formula": "Be32Ga24Hf32In24As40O108", "method": "A stack is periodic, with two abrupt interfaces on InGaAs₂(001), and has no native oxide, interlayer, hydrogen or fixed charge. Both of the channel's faces end in Ga and In. The insulator has just enough extra anions to take the electrons of the faces' cut bonds. The channel is an unstrained, ordered cell of eight atoms, and not a random alloy. The insulator was melted and quenched between the faces by the learned potential PET-MAD, with every mass set to 25 u, under restraints that keep the channel whole, its back bonds free of anions, the anions apart and the film unpolarised. Then r²SCAN relaxed it for up to about eight steps at one k-point, with the channel's inner planes held, and lined up the two sides by the potentials at their atoms. The insulator's edges are medians over 6 cells of the glass alone, which PET-MAD quenched and r²SCAN relaxed. They are from PBE0 with 1/ε∞ of exact exchange, in one snapshot of PET-MAD's zero-point and 300 K vibrations. The channel's edges are HSE06's at r²SCAN's lattice, with the valence edge raised as spin–orbit coupling raises r²SCAN's. The code is our DFT code, but for the channel's lattice and spin–orbit shift and the glass's ε∞, which are VASP's.", "check_against_measurements": {"summary": "This method failed its check, against internal photoemission from one group on 12 channels and photoemission from seven groups on silicon. Between channels, a change in the insulator's conduction edge over the channel's valence edge was 0.68 eV off (root mean square), where 0.5 was allowed and predicting no change gives 0.70. A change of insulator was 0.69 eV off for electrons, against 0.64, and 0.87 for holes, against 0.92. Without silica, both were about twice as far off as predicting no change. Against internal photoemission, the conduction edges of insulators other than silica lay 0.5 eV too low on silicon, on average, and 0.5 eV too high on germanium. Barriers for holes were 0.7 eV too high on average, and Al₂O₃'s and HfO₂'s on silicon 0.9 to 2.3 eV too high. Nine of the alloy channels weren't compared, SiGe among them. The channel's gap, which the barrier for electrons subtracts, is unchecked, as are the density, the permittivity and the bonds.", "properties": {}}, "caveats": ["The potential feels no long-range field, and it sets where the ions near the interface end up, and so the interface's dipole. Melting eight pairs again in r²SCAN moved their mean barriers by up to 0.7 eV, and the standard errors leave that out.", "A stack has a gap if r²SCAN gives it over 0.3 eV at its one k-point. The others are averaged in, and the mean is unsound if they are the majority.", "By our own rule, a cell is partly crystallised if its cations' strongest Bragg peak is over half a perfect crystal's. Glassy ones have 0.15 to 0.4 of it, and some lie between.", "The hybrid's gaps of these glasses can miss those of real films by about 2 eV either way. Silica's is 9.9 eV against a measured 8.9 (Afanas'ev and Stesmans, 2000)."], "against_photoemission": "This very pair wasn't compared. In the check's HfO₂ on InGaAs₂, the insulator's conduction edge over the channel's valence edge is within 0.1 eV of one group's measured value, and the barrier for holes is 0.55 eV above what follows from that group's gap of the insulator. This design may miss by another amount.", "this_stack": {"electron_barrier_ev": 3.212, "hole_barrier_ev": 2.813, "r2scan_gap_at_one_k_point_ev": 1.122}, "mean_of_all_stacks": {"electron_barrier_ev": 3.281, "hole_barrier_ev": 2.743, "percent_with_a_gap": 100.0}, "partly_crystallised": false, "strongest_bragg_peak_of_the_cations": 0.156, "mean_atom_of_the_channel_faces": {"bonds_to_insulator_anions": 2.5, "bonds_to_insulator_cations": 0.25, "bonds_along_the_face": 0.0, "share_with_under_four_bonds": 0.0}, "largest_force_left_ev_angstrom": 0.075, "quench_ps": 14.1, "structure_from_learned_potential": {"lattice_angstrom": [[11.782, 0.0, 0.0], [0.0, 11.782, 0.0], [0.0, 0.0, 30.832]], "sites_fractional": [["Ga", 0.0018, 0.9609, 0.4669], ["In", 0.3063, 0.2873, 0.4737], ["Ga", 0.0223, 0.4999, 0.4644], ["In", 0.2675, 0.7109, 0.5012], ["Ga", 0.5344, 0.0274, 0.4814], ["In", 0.7748, 0.2328, 0.483], ["Ga", 0.5144, 0.5114, 0.4757], ["In", 0.7507, 0.7274, 0.477], ["As", 0.1322, 0.362, 0.427], ["As", 0.4013, 0.1261, 0.4309], ["As", 0.1463, 0.8545, 0.4318], ["As", 0.3885, 0.6336, 0.4325], ["As", 0.6332, 0.3695, 0.4353], ["As", 0.8962, 0.1163, 0.4282], ["As", 0.6202, 0.8742, 0.4355], ["As", 0.8897, 0.6231, 0.4242], ["Ga", 0.0024, 0.2472, 0.3806], ["In", 0.2528, 0.0018, 0.3835], ["Ga", 0.0099, 0.7569, 0.3818], ["In", 0.258, 0.5087, 0.3823], ["Ga", 0.511, 0.2544, 0.3829], ["In", 0.7489, 0.9988, 0.3826], ["Ga", 0.4992, 0.7544, 0.384], ["In", 0.7483, 0.4965, 0.3816], ["As", 0.1151, 0.125, 0.3344], ["As", 0.385, 0.375, 0.3344], ["As", 0.1151, 0.625, 0.3344], ["As", 0.385, 0.875, 0.3344], ["As", 0.6151, 0.125, 0.3344], ["As", 0.885, 0.375, 0.3344], ["As", 0.6151, 0.625, 0.3344], ["As", 0.885, 0.875, 0.3344], ["Ga", 0.0, 0.0, 0.2866], ["In", 0.25, 0.25, 0.2866], ["Ga", 0.0, 0.5, 0.2866], ["In", 0.25, 0.75, 0.2866], ["Ga", 0.5, 0.0, 0.2866], ["In", 0.75, 0.25, 0.2866], ["Ga", 0.5, 0.5, 0.2866], ["In", 0.75, 0.75, 0.2866], ["As", 0.1151, 0.375, 0.2388], ["As", 0.385, 0.125, 0.2388], ["As", 0.1151, 0.875, 0.2388], ["As", 0.385, 0.625, 0.2388], ["As", 0.6151, 0.375, 0.2388], ["As", 0.885, 0.125, 0.2388], ["As", 0.6151, 0.875, 0.2388], ["As", 0.885, 0.625, 0.2388], ["Ga", 0.0, 0.25, 0.1911], ["In", 0.25, 0.0, 0.1911], ["Ga", 0.0, 0.75, 0.1911], ["In", 0.25, 0.5, 0.1911], ["Ga", 0.5, 0.25, 0.1911], ["In", 0.75, 0.0, 0.1911], ["Ga", 0.5, 0.75, 0.1911], ["In", 0.75, 0.5, 0.1911], ["As", 0.1151, 0.125, 0.1433], ["As", 0.385, 0.375, 0.1433], ["As", 0.1151, 0.625, 0.1433], ["As", 0.385, 0.875, 0.1433], ["As", 0.6151, 0.125, 0.1433], ["As", 0.885, 0.375, 0.1433], ["As", 0.6151, 0.625, 0.1433], ["As", 0.885, 0.875, 0.1433], ["Ga", 0.9977, 0.0059, 0.098], ["In", 0.2436, 0.2578, 0.0962], ["Ga", 0.9924, 0.5057, 0.0975], ["In", 0.2482, 0.7495, 0.0948], ["Ga", 0.4986, 0.0005, 0.0964], ["In", 0.7401, 0.2626, 0.0955], ["Ga", 0.4917, 0.5114, 0.0949], ["In", 0.7376, 0.7565, 0.0926], ["As", 0.1169, 0.3977, 0.0511], ["As", 0.3772, 0.1235, 0.052], ["As", 0.1214, 0.8919, 0.0517], ["As", 0.3739, 0.6262, 0.0414], ["As", 0.6085, 0.395, 0.0459], ["As", 0.8803, 0.1338, 0.0532], ["As", 0.6048, 0.8869, 0.0435], ["As", 0.8717, 0.6192, 0.0458], ["Ga", 0.0134, 0.2504, 0.0144], ["In", 0.2461, 0.0165, 0.9971], ["Ga", 0.9801, 0.7795, 0.0176], ["In", 0.255, 0.484, 0.991], ["Ga", 0.51, 0.2338, 0.0122], ["In", 0.7581, 0.0144, 0.0012], ["Ga", 0.458, 0.7895, 0.9994], ["In", 0.7403, 0.503, 0.9863], ["O", 0.4361, 0.355, 0.8397], ["O", 0.6592, 0.8896, 0.7765], ["O", 0.4275, 0.6817, 0.8523], ["Be", 0.9771, 0.1279, 0.5524], ["O", 0.0782, 0.2119, 0.5669], ["O", 0.3492, 0.8811, 0.9732], ["Hf", 0.4237, 0.5802, 0.7904], ["O", 0.7877, 0.4483, 0.8644], ["Hf", 0.1378, 0.8443, 0.6624], ["O", 0.8938, 0.2252, 0.7984], ["O", 0.4405, 0.8839, 0.6053], ["O", 0.0861, 0.9247, 0.6081], ["O", 0.772, 0.3573, 0.9398], ["Hf", 0.8441, 0.3892, 0.807], ["Be", 0.8577, 0.998, 0.6874], ["Be", 0.9154, 0.6113, 0.6363], ["O", 0.232, 0.7198, 0.799], ["O", 0.6547, 0.3443, 0.803], ["Be", 0.0255, 0.1874, 0.622], ["O", 0.2617, 0.9909, 0.561], ["O", 0.2955, 0.135, 0.7134], ["Be", 0.8484, 0.5845, 0.7577], ["Be", 0.9218, 0.9104, 0.5365], ["O", 0.3422, 0.3805, 0.7035], ["Be", 0.1856, 0.4757, 0.8896], ["Hf", 0.6471, 0.1933, 0.9314], ["O", 0.2954, 0.2608, 0.5386], ["O", 0.5107, 0.7313, 0.9481], ["Be", 0.0464, 0.5977, 0.7025], ["O", 0.9237, 0.6336, 0.7198], ["O", 0.5857, 0.6766, 0.5903], ["Be", 0.3982, 0.932, 0.558], ["O", 0.7854, 0.6931, 0.8557], ["O", 0.0349, 0.0612, 0.7911], ["O", 0.9303, 0.9005, 0.6666], ["Be", 0.5653, 0.3503, 0.8407], ["O", 0.6537, 0.1182, 0.5049], ["O", 0.919, 0.8265, 0.4973], ["O", 0.0097, 0.8036, 0.7691], ["O", 0.7008, 0.8107, 0.6969], ["Hf", 0.1674, 0.573, 0.6246], ["O", 0.9228, 0.0933, 0.6024], ["O", 0.0066, 0.7492, 0.8598], ["Be", 0.3264, 0.8579, 0.9237], ["O", 0.2878, 0.3233, 0.9642], ["O", 0.6028, 0.332, 0.8885], ["Hf", 0.677, 0.1914, 0.6938], ["O", 0.2041, 0.7792, 0.7202], ["O", 0.4955, 0.0256, 0.5405], ["O", 0.3543, 0.531, 0.6296], ["O", 0.8578, 0.9707, 0.7371], ["O", 0.3229, 0.5974, 0.5536], ["Hf", 0.3572, 0.8363, 0.8247], ["O", 0.1092, 0.6167, 0.4904], ["O", 0.1289, 0.5634, 0.8588], ["Hf", 0.1317, 0.9231, 0.7685], ["Hf", 0.7343, 0.969, 0.8836], ["O", 0.1192, 0.5891, 0.7491], ["O", 0.4017, 0.1577, 0.8709], ["O", 0.013, 0.7615, 0.9578], ["Hf", 0.2504, 0.0668, 0.8659], ["O", 0.2487, 0.0836, 0.9325], ["O", 0.125, 0.7872, 0.5427], ["O", 0.9291, 0.5376, 0.7973], ["Be", 0.161, 0.9021, 0.5674], ["Hf", 0.8734, 0.7948, 0.7226], ["O", 0.9104, 0.5644, 0.9171], ["O", 0.8634, 0.8715, 0.9949], ["O", 0.2296, 0.3526, 0.8873], ["Be", 0.6578, 0.6414, 0.5498], ["O", 0.8714, 0.5029, 0.6616], ["O", 0.2567, 0.1743, 0.8122], ["O", 0.7806, 0.7021, 0.7672], ["O", 0.2443, 0.7316, 0.6243], ["O", 0.6454, 0.1601, 0.9953], ["O", 0.4922, 0.2534, 0.9528], ["O", 0.5156, 0.1418, 0.7003], ["Be", 0.6346, 0.4715, 0.7739], ["O", 0.9683, 0.3091, 0.6284], ["Hf", 0.4032, 0.7147, 0.5949], ["Be", 0.8194, 0.7642, 0.5862], ["O", 0.2918, 0.4784, 0.7914], ["O", 0.1203, 0.9866, 0.7076], ["Hf", 0.9968, 0.3754, 0.5688], ["Be", 0.951, 0.9486, 0.6158], ["O", 0.6762, 0.5531, 0.9191], ["O", 0.1628, 0.5332, 0.9362], ["O", 0.7799, 0.0778, 0.9337], ["O", 0.7518, 0.3349, 0.6696], ["O", 0.47, 0.9832, 0.8156], ["O", 0.5804, 0.0565, 0.9023], ["Be", 0.8148, 0.1663, 0.5839], ["Hf", 0.4238, 0.0592, 0.7504], ["O", 0.9991, 0.5937, 0.5915], ["O", 0.4782, 0.7012, 0.6679], ["O", 0.622, 0.8595, 0.8559], ["Hf", 0.8426, 0.0562, 0.7916], ["Be", 0.4711, 0.0356, 0.8738], ["O", 0.5045, 0.9255, 0.7179], ["O", 0.1198, 0.1518, 0.9929], ["Hf", 0.1606, 0.2323, 0.9358], ["Be", 0.6197, 0.2159, 0.7867], ["O", 0.5228, 0.4903, 0.7467], ["Hf", 0.3813, 0.8, 0.7135], ["Hf", 0.4003, 0.3344, 0.9058], ["Be", 0.9007, 0.8313, 0.95], ["O", 0.3215, 0.3004, 0.6156], ["O", 0.4888, 0.19, 0.7869], ["O", 0.9857, 0.3523, 0.8518], ["Be", 0.8813, 0.8025, 0.8629], ["O", 0.6746, 0.1834, 0.5875], ["Be", 0.7617, 0.469, 0.6905], ["Hf", 0.6506, 0.6934, 0.6521], ["Hf", 0.9246, 0.4016, 0.9088], ["O", 0.3066, 0.9082, 0.6696], ["O", 0.5229, 0.4122, 0.5733], ["O", 0.4254, 0.496, 0.9226], ["O", 0.0521, 0.6871, 0.6613], ["O", 0.1316, 0.4949, 0.6796], ["Be", 0.1844, 0.0907, 0.6881], ["O", 0.9896, 0.0171, 0.5236], ["O", 0.2051, 0.9308, 0.8311], ["O", 0.6413, 0.5352, 0.6718], ["Hf", 0.5159, 0.6232, 0.9034], ["Hf", 0.1009, 0.684, 0.9105], ["Be", 0.3918, 0.2283, 0.8225], ["Hf", 0.6654, 0.7336, 0.812], ["O", 0.1564, 0.4407, 0.5796], ["Hf", 0.0607, 0.6501, 0.8094], ["O", 0.0093, 0.3122, 0.9542], ["Be", 0.6036, 0.9585, 0.8147], ["O", 0.1426, 0.1468, 0.6441], ["O", 0.2379, 0.7717, 0.9085], ["O", 0.1046, 0.3224, 0.7635], ["O", 0.3834, 0.8058, 0.5372], ["O", 0.837, 0.8483, 0.9095], ["O", 0.8796, 0.8761, 0.5804], ["Hf", 0.6465, 0.3506, 0.6071], ["Hf", 0.2461, 0.1537, 0.5869], ["O", 0.8561, 0.9282, 0.8363], ["Hf", 0.0767, 0.2207, 0.8133], ["O", 0.5317, 0.3395, 0.6602], ["Hf", 0.2068, 0.4354, 0.7391], ["Hf", 0.9977, 0.6761, 0.5328], ["O", 0.8003, 0.4013, 0.5906], ["O", 0.8121, 0.7004, 0.6295], ["Hf", 0.3499, 0.4223, 0.5674], ["Be", 0.2233, 0.6733, 0.749], ["O", 0.7688, 0.0767, 0.6695], ["Be", 0.8616, 0.3838, 0.6401], ["O", 0.5986, 0.5699, 0.8143], ["O", 0.7863, 0.6916, 0.5452], ["O", 0.9531, 0.4787, 0.5175], ["O", 0.3432, 0.6154, 0.7274], ["Hf", 0.3888, 0.2344, 0.6695], ["Be", 0.3819, 0.9664, 0.6356], ["Be", 0.7991, 0.5913, 0.8873], ["O", 0.4629, 0.7512, 0.7759], ["O", 0.6938, 0.069, 0.8287], ["O", 0.1053, 0.1585, 0.8768], ["O", 0.3146, 0.9222, 0.7621], ["O", 0.3767, 0.9327, 0.8849], ["Be", 0.6239, 0.8803, 0.7292], ["O", 0.6188, 0.6039, 0.5045], ["O", 0.3748, 0.096, 0.6276], ["Hf", 0.4578, 0.5058, 0.6846], ["O", 0.396, 0.4272, 0.4998], ["Be", 0.6957, 0.4213, 0.9016], ["Be", 0.6008, 0.1081, 0.5512], ["O", 0.71, 0.1663, 0.7546], ["O", 0.8741, 0.2222, 0.5415], ["O", 0.7633, 0.4731, 0.7492]]}, "structure_after_r2scan": {"lattice_angstrom": [[11.782, 0.0, 0.0], [0.0, 11.782, 0.0], [0.0, 0.0, 30.832]], "sites_fractional": [["Ga", 0.99, 0.9616, 0.4658], ["In", 0.294, 0.2808, 0.4726], ["Ga", 0.0005, 0.4827, 0.4674], ["In", 0.2509, 0.701, 0.4996], ["Ga", 0.5303, 0.0308, 0.4806], ["In", 0.7774, 0.2417, 0.4872], ["Ga", 0.5023, 0.5035, 0.4746], ["In", 0.7368, 0.7213, 0.475], ["As", 0.1258, 0.3632, 0.4263], ["As", 0.396, 0.1236, 0.4298], ["As", 0.1357, 0.8492, 0.4331], ["As", 0.3805, 0.6304, 0.4317], ["As", 0.6269, 0.3637, 0.4362], ["As", 0.8889, 0.12, 0.429], ["As", 0.613, 0.8734, 0.435], ["As", 0.8812, 0.6154, 0.4253], ["Ga", 0.0001, 0.2454, 0.3807], ["In", 0.2476, 0.9953, 0.3844], ["Ga", 0.0034, 0.7505, 0.3826], ["In", 0.2533, 0.5046, 0.382], ["Ga", 0.5078, 0.252, 0.3831], ["In", 0.7463, 0.9967, 0.3833], ["Ga", 0.4956, 0.7519, 0.3839], ["In", 0.7414, 0.4902, 0.3818], ["As", 0.1151, 0.125, 0.3344], ["As", 0.385, 0.375, 0.3344], ["As", 0.1151, 0.625, 0.3344], ["As", 0.385, 0.875, 0.3344], ["As", 0.6151, 0.125, 0.3344], ["As", 0.885, 0.375, 0.3344], ["As", 0.6151, 0.625, 0.3344], ["As", 0.885, 0.875, 0.3344], ["Ga", 0.0, 0.0, 0.2866], ["In", 0.25, 0.25, 0.2866], ["Ga", 0.0, 0.5, 0.2866], ["In", 0.25, 0.75, 0.2866], ["Ga", 0.5, 0.0, 0.2866], ["In", 0.75, 0.25, 0.2866], ["Ga", 0.5, 0.5, 0.2866], ["In", 0.75, 0.75, 0.2866], ["As", 0.1151, 0.375, 0.2388], ["As", 0.385, 0.125, 0.2388], ["As", 0.1151, 0.875, 0.2388], ["As", 0.385, 0.625, 0.2388], ["As", 0.6151, 0.375, 0.2388], ["As", 0.885, 0.125, 0.2388], ["As", 0.6151, 0.875, 0.2388], ["As", 0.885, 0.625, 0.2388], ["Ga", 0.0, 0.25, 0.1911], ["In", 0.25, 0.0, 0.1911], ["Ga", 0.0, 0.75, 0.1911], ["In", 0.25, 0.5, 0.1911], ["Ga", 0.5, 0.25, 0.1911], ["In", 0.75, 0.0, 0.1911], ["Ga", 0.5, 0.75, 0.1911], ["In", 0.75, 0.5, 0.1911], ["As", 0.1151, 0.125, 0.1433], ["As", 0.385, 0.375, 0.1433], ["As", 0.1151, 0.625, 0.1433], ["As", 0.385, 0.875, 0.1433], ["As", 0.6151, 0.125, 0.1433], ["As", 0.885, 0.375, 0.1433], ["As", 0.6151, 0.625, 0.1433], ["As", 0.885, 0.875, 0.1433], ["Ga", 0.9993, 0.0035, 0.0975], ["In", 0.244, 0.2574, 0.0958], ["Ga", 0.9955, 0.5032, 0.0965], ["In", 0.2498, 0.747, 0.0945], ["Ga", 0.4996, 0.999, 0.0957], ["In", 0.7405, 0.2622, 0.0948], ["Ga", 0.496, 0.5082, 0.0933], ["In", 0.74, 0.7536, 0.0923], ["As", 0.1193, 0.3955, 0.0488], ["As", 0.378, 0.1225, 0.0518], ["As", 0.1231, 0.8892, 0.0508], ["As", 0.3741, 0.6211, 0.0409], ["As", 0.616, 0.3954, 0.0423], ["As", 0.8783, 0.1283, 0.0532], ["As", 0.6049, 0.8818, 0.0429], ["As", 0.8738, 0.6165, 0.0453], ["Ga", 0.0123, 0.2448, 0.0152], ["In", 0.2479, 0.0149, 0.9968], ["Ga", 0.9823, 0.7751, 0.0162], ["In", 0.2629, 0.4766, 0.987], ["Ga", 0.5133, 0.2313, 0.0118], ["In", 0.7588, 0.0079, 0.0], ["Ga", 0.4561, 0.7834, 0.9987], ["In", 0.7516, 0.5078, 0.9806], ["O", 0.4224, 0.3533, 0.8375], ["O", 0.649, 0.8736, 0.7762], ["O", 0.4119, 0.6621, 0.8519], ["Be", 0.9611, 0.1135, 0.5549], ["O", 0.0625, 0.1971, 0.5689], ["O", 0.3481, 0.8766, 0.9726], ["Hf", 0.4089, 0.5623, 0.7901], ["O", 0.7752, 0.4359, 0.8617], ["Hf", 0.1329, 0.8334, 0.6619], ["O", 0.8769, 0.2077, 0.7977], ["O", 0.4276, 0.8769, 0.6033], ["O", 0.0803, 0.9184, 0.6087], ["O", 0.759, 0.331, 0.9341], ["Hf", 0.8305, 0.3738, 0.8044], ["Be", 0.841, 0.9805, 0.6859], ["Be", 0.8792, 0.5871, 0.6288], ["O", 0.2149, 0.7103, 0.7991], ["O", 0.6414, 0.333, 0.8003], ["Be", 0.0109, 0.1713, 0.6238], ["O", 0.2524, 0.9874, 0.5592], ["O", 0.28, 0.1237, 0.7142], ["Be", 0.8356, 0.5697, 0.7548], ["Be", 0.9065, 0.9079, 0.5347], ["O", 0.3227, 0.3697, 0.703], ["Be", 0.1755, 0.4666, 0.8895], ["Hf", 0.6407, 0.1814, 0.9299], ["O", 0.2776, 0.2549, 0.5377], ["O", 0.5033, 0.7202, 0.9472], ["Be", 0.0347, 0.5879, 0.7005], ["O", 0.9103, 0.6176, 0.7165], ["O", 0.5677, 0.668, 0.5889], ["Be", 0.3873, 0.9263, 0.556], ["O", 0.7753, 0.6759, 0.8549], ["O", 0.021, 0.0445, 0.7911], ["O", 0.9153, 0.8854, 0.665], ["Be", 0.5515, 0.3419, 0.8378], ["O", 0.645, 0.1233, 0.5053], ["O", 0.9025, 0.8282, 0.4947], ["O", 0.996, 0.7878, 0.768], ["O", 0.6858, 0.7942, 0.6964], ["Hf", 0.1515, 0.5632, 0.6238], ["O", 0.9103, 0.0717, 0.6043], ["O", 0.9961, 0.7361, 0.8598], ["Be", 0.3254, 0.8553, 0.9233], ["O", 0.2817, 0.3096, 0.963], ["O", 0.5874, 0.318, 0.8852], ["Hf", 0.6594, 0.1732, 0.6912], ["O", 0.1951, 0.7693, 0.721], ["O", 0.4878, 0.0183, 0.5391], ["O", 0.3328, 0.5194, 0.6288], ["O", 0.8424, 0.9555, 0.7355], ["O", 0.3035, 0.5887, 0.5522], ["Hf", 0.3459, 0.8225, 0.8255], ["O", 0.0757, 0.5985, 0.4983], ["O", 0.112, 0.5499, 0.8588], ["Hf", 0.1214, 0.9059, 0.7687], ["Hf", 0.7217, 0.9517, 0.8831], ["O", 0.1053, 0.5787, 0.7478], ["O", 0.3923, 0.1532, 0.8694], ["O", 0.0095, 0.75, 0.9557], ["Hf", 0.2412, 0.0581, 0.8646], ["O", 0.24, 0.0746, 0.9314], ["O", 0.1156, 0.7908, 0.541], ["O", 0.9157, 0.5219, 0.7946], ["Be", 0.1519, 0.9024, 0.5668], ["Hf", 0.8623, 0.7785, 0.7208], ["O", 0.8766, 0.5413, 0.9238], ["O", 0.8661, 0.8665, 0.9934], ["O", 0.2187, 0.3438, 0.8875], ["Be", 0.6397, 0.6385, 0.548], ["O", 0.8492, 0.4872, 0.6588], ["O", 0.2449, 0.1644, 0.8109], ["O", 0.7698, 0.6868, 0.7658], ["O", 0.2316, 0.7236, 0.6215], ["O", 0.6414, 0.149, 0.9939], ["O", 0.4886, 0.2463, 0.9525], ["O", 0.4977, 0.1292, 0.6992], ["Be", 0.621, 0.4602, 0.7716], ["O", 0.9444, 0.2872, 0.6289], ["Hf", 0.3877, 0.7091, 0.5922], ["Be", 0.8023, 0.7541, 0.5853], ["O", 0.2723, 0.4661, 0.7893], ["O", 0.1091, 0.9729, 0.7083], ["Hf", 0.9757, 0.355, 0.5685], ["Be", 0.9442, 0.9337, 0.6159], ["O", 0.6584, 0.5346, 0.9159], ["O", 0.1619, 0.531, 0.9352], ["O", 0.7717, 0.0629, 0.9319], ["O", 0.7318, 0.3198, 0.6684], ["O", 0.461, 0.9741, 0.8151], ["O", 0.5711, 0.0457, 0.9003], ["Be", 0.799, 0.1462, 0.5884], ["Hf", 0.41, 0.0484, 0.7504], ["O", 0.9725, 0.5908, 0.589], ["O", 0.4606, 0.6891, 0.6671], ["O", 0.6082, 0.8423, 0.855], ["Hf", 0.83, 0.0374, 0.7908], ["Be", 0.4633, 0.0285, 0.8709], ["O", 0.4941, 0.9138, 0.7189], ["O", 0.1145, 0.1438, 0.9929], ["Hf", 0.1508, 0.2227, 0.935], ["Be", 0.6035, 0.2095, 0.7827], ["O", 0.5071, 0.4756, 0.7451], ["Hf", 0.3715, 0.7881, 0.7145], ["Hf", 0.3921, 0.3204, 0.905], ["Be", 0.8955, 0.8195, 0.9487], ["O", 0.305, 0.2908, 0.6149], ["O", 0.4738, 0.1834, 0.7854], ["O", 0.9694, 0.336, 0.8498], ["Be", 0.8692, 0.7858, 0.8631], ["O", 0.6579, 0.1711, 0.5905], ["Be", 0.7426, 0.4546, 0.6893], ["Hf", 0.6298, 0.6808, 0.6514], ["Hf", 0.9096, 0.3822, 0.9074], ["O", 0.3, 0.8961, 0.6698], ["O", 0.5053, 0.4033, 0.5736], ["O", 0.4099, 0.4843, 0.9252], ["O", 0.0518, 0.6805, 0.6624], ["O", 0.1127, 0.4816, 0.678], ["Be", 0.169, 0.0799, 0.6894], ["O", 0.9794, 0.0106, 0.5239], ["O", 0.1949, 0.9204, 0.8314], ["O", 0.6236, 0.5215, 0.6696], ["Hf", 0.5006, 0.609, 0.9036], ["Hf", 0.1027, 0.68, 0.9084], ["Be", 0.378, 0.2233, 0.8208], ["Hf", 0.655, 0.7179, 0.8108], ["O", 0.1308, 0.4315, 0.5795], ["Hf", 0.0447, 0.6362, 0.8082], ["O", 0.0001, 0.3037, 0.9534], ["Be", 0.593, 0.9428, 0.8142], ["O", 0.129, 0.1375, 0.6459], ["O", 0.2394, 0.7677, 0.9059], ["O", 0.0838, 0.3093, 0.7628], ["O", 0.3683, 0.7984, 0.5352], ["O", 0.8238, 0.83, 0.9097], ["O", 0.8831, 0.8531, 0.5782], ["Hf", 0.6293, 0.3411, 0.6071], ["Hf", 0.2307, 0.1472, 0.5867], ["O", 0.8448, 0.9092, 0.8361], ["Hf", 0.0603, 0.2053, 0.8123], ["O", 0.5111, 0.3293, 0.6596], ["Hf", 0.1856, 0.4218, 0.7377], ["Hf", 0.9823, 0.6947, 0.5354], ["O", 0.7839, 0.389, 0.589], ["O", 0.7899, 0.6872, 0.6271], ["Hf", 0.3333, 0.4133, 0.5664], ["Be", 0.2105, 0.6608, 0.7488], ["O", 0.7506, 0.0575, 0.6677], ["Be", 0.8417, 0.3657, 0.6393], ["O", 0.5881, 0.5553, 0.8119], ["O", 0.7668, 0.6899, 0.5435], ["O", 0.9258, 0.3916, 0.5069], ["O", 0.33, 0.6046, 0.7279], ["Hf", 0.3704, 0.2232, 0.6694], ["Be", 0.3709, 0.957, 0.6351], ["Be", 0.7783, 0.5716, 0.8858], ["O", 0.4501, 0.7367, 0.777], ["O", 0.6842, 0.0496, 0.828], ["O", 0.0959, 0.1488, 0.876], ["O", 0.3044, 0.9102, 0.7631], ["O", 0.3705, 0.9275, 0.8838], ["Be", 0.6136, 0.8671, 0.7289], ["O", 0.6035, 0.6, 0.5027], ["O", 0.3587, 0.0861, 0.6275], ["Hf", 0.4391, 0.4921, 0.6836], ["O", 0.3841, 0.4195, 0.4991], ["Be", 0.6823, 0.4034, 0.8986], ["Be", 0.5905, 0.1033, 0.5511], ["O", 0.6916, 0.1517, 0.752], ["O", 0.8558, 0.2002, 0.5468], ["O", 0.748, 0.4605, 0.746]]}, "definitions": "The barrier for holes is the channel's valence edge less the insulator's, and that for electrons is the insulator's conduction edge less the channel's. By our own rule, the glass's valence edge passes over one filled level for every 20 anions, which in oxides usually puts it 0.2 to 0.7 eV under the highest, and with nitrogen can put it further. Its conduction edge passes over up to as many empty levels that are spread over fewer than ten atoms.", "run_times": ["r²SCAN and HSE06 on the channel's crystal in our DFT code (8 atoms): 279 s on 16 vCPUs (AMD EPYC).", "melt, quench and vibrations of the glass with PET-MAD, 6 runs (115 atoms): 3,082 to 3,896 s each on 4 vCPUs (AMD EPYC).", "r²SCAN relaxation of the glass in our DFT code, 6 runs (115 atoms): 161 to 520 s each on 16 vCPUs (AMD EPYC, Intel Xeon).", "levels of the glass in our DFT code, once with HSE06 and twice with dielectric-dependent PBE0, 6 runs (115 atoms): 367 to 739 s each on 16 vCPUs (AMD EPYC, Intel Xeon).", "melt and quench of the insulator on the channel with PET-MAD, 10 runs (260 atoms): 1,056 to 2,362 s each on 16 vCPUs (AMD EPYC).", "r²SCAN relaxation of the stack in our DFT code, 10 runs (260 atoms): 331 to 962 s each on 16 vCPUs (AMD EPYC, Intel Xeon)."]}